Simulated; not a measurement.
{"formula": "TbS", "space_group": "Fm-3m", "property": "Bader charges", "method": {"name": "r²SCAN, with Bader's analysis of the density", "program": "our DFT code", "known_error": "In our tests on ten compounds of lanthanides with 4f in the core, our DFT code's charge on the lanthanide was 0.03 to 0.08 e higher than VASP's, and no other element's differed by more."}, "notes": ["A Bader charge is not an oxidation state: in a salt it's usually smaller, and in an alloy it also counts how the atoms share the space.", "Our own script averages the atoms' charges, and gives any maximum of the density on a bond between two like atoms of a non-metal or metalloid to those atoms.", "Electrons between the atoms, as in an electride, count as an atom's unless the density has a maximum there.", "The remaining notes are on the crystal's structure and ground state.", "Tb is calculated as trivalent, with its 4f electrons held in the core, so their moment and levels are left out. Its PAW file is pslibrary's, regenerated with an added f projector that was set by agreement with VASP."], "structure": {"cell": {"a": 5.538}, "sites": [["Tb", "4a", 0, 0, 0], ["S", "4b", 0.5, 0.5, 0.5]], "relaxed_in": "r²SCAN", "starting_structure": "a measured one from the Crystallography Open Database"}, "values": {"mean_charges_e": {"Tb": 1.64, "S": -1.64}, "mean_basin_volumes_Å3": {"Tb": 16.8, "S": 25.7}}, "ground_state": {"method": "r²SCAN", "program": "our DFT code", "energy_above_hull_meV_per_atom": 0, "magnetic_order_without_4f_moments": "none"}, "run_times": {"this_property": ["Our DFT code, r²SCAN single point with Bader charges (2 atoms, 17×17×17 k-mesh): 3 s on 4 vCPUs (AMD EPYC)."]}}